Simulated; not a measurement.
{"formula": "Ag3CdF7", "space_group": "Cm", "property": "relaxed structure and formation energy", "method": {"name": "r²SCAN", "program": "dft", "known_error": "On oxides and halides in our tests, it missed measured formation enthalpies by 0.07 eV per atom and volumes by 1% on average. Its competing phases and elements may have used any of our builds. Put on one zero, their energies agreed within 0.13 meV per atom in nine of ten, but about one magnetic run in fifty ended in another state."}, "notes": ["DFT took every step of the relaxation. No distortion of lower symmetry was looked for, except any that an order of spins or orbitals brings, so the crystal may be unstable against one.", "The hull is built from a list of measured and predicted phases of these elements, in the same method. Most of those were relaxed by a learned potential and then loosely by DFT, which in a few left the potential's cell as it was.", "In our tests the cohesive energies of 22 transition metals missed by 0.4 eV per atom on average, and a compound carries its elements' errors in proportion.", "A label such as Ag1 counts that element's sites, in the structure's order.", "The formation energy is relative to fcc Ag, hcp Cd and F₂ molecules.", "Our list of phases has no other structure of this formula, so none was compared.", "Without a U, r²SCAN can turn an insulating oxide or halide with moments into a metal.", "r²SCAN can give a metal moments that are too large, or that the real one lacks, and can choose the wrong order."], "caution": "Some of these results are doubtful; see the notes after them.", "values": {"formation_energy_eV_per_atom": -1.567, "energy_above_hull_meV_per_atom": 53, "cohesive_energy_eV_per_atom": 3.01, "band_gap_eV": 0.0, "states_at_fermi_level_per_eV_per_atom": 0.13, "unenhanced_sommerfeld_coefficient_mJ_per_K2_per_mol_of_atoms": 0.32, "density_g_per_cm3": 5.94, "volume_Å3_per_atom": 14.46, "magnetic_order": "ferromagnetic", "kind_of_order_is_decided_in_this_method": false, "net_moment_μB_per_formula_unit": 2.0, "dimensions_of_bonding": 3, "is_polar": true, "nearest_neighbours_Å": {"Ag–F": 2.1, "Cd–F": 2.2}, "neighbours": {"Ag1": "7 F at 2.24 to 2.57 Å", "Ag2": "7 F (4 at 2.10 to 2.25 and 3 at 2.59 to 2.72 Å)", "Cd": "7 F at 2.20 to 2.38 Å", "F1": "3 Ag (2 at 2.25 and 1 at 2.39 Å) and 1 Cd at 2.34 Å", "F2": "3 Ag (2 at 2.19 and 1 at 2.57 Å) and 1 Cd at 2.38 Å", "F3": "1 Cd at 2.20 Å and 3 Ag (1 at 2.24 and 2 at 2.62 Å)", "F4": "3 Ag (1 at 2.10, 1 at 2.41 and 1 at 2.59 Å) and 1 Cd at 2.28 Å", "F5": "3 Ag (1 at 2.11, 1 at 2.42 and 1 at 2.72 Å) and 1 Cd at 2.27 Å"}, "shortest_distances_of_other_pairs_Å": {"Ag–Cd": 3.58, "Ag–Ag": 3.68}, "lowest_mixture_of_other_formulas": [{"formula": "AgCdF4", "space_group": "I4/mcm", "share_of_atoms": 0.545, "formation_energy_eV_per_atom": -1.915, "structure_is_by_analogy": true}, {"formula": "Ag3F4", "space_group": "I-42d", "share_of_atoms": 0.318, "formation_energy_eV_per_atom": -1.241, "structure_is_by_analogy": true}, {"formula": "AgF2", "space_group": "Pbca", "share_of_atoms": 0.136, "formation_energy_eV_per_atom": -1.328, "structure_is_from": "the Materials Project"}], "energy_above_that_mixture_meV_per_atom": 53}, "structure": {"cell": {"a": 7.925, "b": 7.632, "c": 6.435, "beta": 125.17}, "sites": [["Ag", "2a", 0, 0, 0], ["Ag", "4b", 0.0049, 0.2454, 0.5118], ["Cd", "2a", 0.4923, 0, 0.0352], ["F", "2a", 0.1325, 0, 0.7478], ["F", "2a", 0.3941, 0, 0.3221], ["F", "2a", 0.8166, 0, 0.1649], ["F", "4b", 0.1081, 0.2521, 0.2755], ["F", "4b", 0.4232, 0.2279, 0.7694]], "relaxed_in": "r²SCAN", "before_relaxation": {"source": "a calculated one from the Alexandria database", "space_group": "Cm", "cell": {"a": 8.077, "b": 7.769, "c": 6.507, "beta": 123.79}, "sites": [["Ag", "2a", 0, 0, 0], ["Ag", "4b", 0.0001, 0.2447, 0.509], ["Cd", "2a", 0.4897, 0, 0.0311], ["F", "2a", 0.1286, 0, 0.7565], ["F", "2a", 0.3931, 0, 0.3193], ["F", "2a", 0.8094, 0, 0.1452], ["F", "4b", 0.1066, 0.252, 0.2708], ["F", "4b", 0.4129, 0.2289, 0.7667]]}}, "notes_on_the_results": {"notes": ["The states at the Fermi level are averaged over about 0.1 eV. Its bands overlap so little that this average may be what gives it most of them, so they and the Sommerfeld coefficient are only rough.", "Through its 7 F, each Ag shares edges with 6 Ag and 3 Cd, and corners with 2 Ag and 1 Cd. Through its 7 F, Cd shares edges with 9 Ag, and corners with 3 Ag.", "Started from a learned potential's guess instead, DFT relaxes the crystal into another form, which isn't clearly lower.", "The magnetic order is undecided, since the lowest states are too close to rank with confidence.", "It has no gap, as the valence and conduction bands overlap, by at least 0.05 eV."]}, "run_times": {"relaxation_and_ground_state": ["The learned potential PET-MAD, first guess at the structure, which DFT may not use (11 atoms): 16 s on 4 vCPUs (Intel Xeon).", "r²SCAN single point, 11 runs (11 atoms): from 13 s (120 k-points, light settings) to 26 s (120 k-points, spin-polarised, light settings) on 4 vCPUs (Intel Xeon), summing to 4.0 min.", "r²SCAN single point, 19 runs (spin-polarised): from 9 s (11 atoms, 5×5×5 k-mesh, light settings) to 65 s (22 atoms, 300 k-points) on 16 vCPUs (Intel Xeon), summing to 6.2 min.", "r²SCAN relaxation, 4 runs (11 atoms, spin-polarised): from 22 s (100 k-points, 10 steps) to 53 s (252 k-points, 9 steps) on 16 vCPUs (Intel Xeon), summing to 2.4 min.", "r²SCAN single point with band energies, 4 runs (11 atoms, 600 k-points, spin-polarised): from 27 s (bands at 13 k-points) to 2.2 min (bands at 15 k-points) on 16 vCPUs, summing to 4.3 min.", "Together these used 3.7 vCPU-hours."]}}